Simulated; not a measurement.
{"formula": "Cs6Po2Se", "space_group": "Immm", "property": "spin–orbit splittings at the band edges", "method": {"name": "r²SCAN with spin–orbit coupling", "program": "dft", "known_error": "In our tests on 11 semiconductors with no atom heavier than tellurium, r²SCAN's split-off energies were typically 5% under the measured ones (in Carrier and Wei, arXiv:cond-mat/0403409), while its gaps are usually too narrow, and its spin splittings have had only one test against measurement (Sakano et al., arXiv:1205.3005)."}, "notes": ["The bands, and so the gap, were made self-consistent with spin–orbit coupling, with no atom moved.", "The crystal has an inversion, which with time reversal keeps every level twofold, so no band's spins are split.", "Coordinates of k are in the reciprocal axes of the conventional cell.", "The remaining notes are on the crystal's structure and ground state.", "Nearly all the compounds of Po from which the hull is built are copies of like elements' compounds, so a missing competing phase is likelier than usual.", "Without spin–orbit coupling, the gap in r²SCAN+rVV10 of a compound of Pb, Bi or Po can be far wider than the real one, as it is in PbTe and Bi₂Te₃.", "With spin–orbit coupling a gap in r²SCAN+rVV10 is usually too narrow, so it needn't be nearer the real one than the gap without."], "values": {"r²SCAN_gap_without_the_coupling_eV": 1.94, "r²SCAN_gap_with_the_coupling_eV": 1.49, "valence_top_at": "zone-boundary point k = (0, 0, 1)", "conduction_bottom_at": "Γ", "valence_spin_splitting_meV": 0, "valence_spin_splitting_coefficient_α_eV_Å": 0, "conduction_spin_splitting_meV": 0, "conduction_spin_splitting_coefficient_α_eV_Å": 0}, "structure": {"cell": {"a": 6.201, "b": 8.855, "c": 18.624}, "sites": [["Cs", "4g", 0, 0.2704, 0], ["Cs", "8l", 0, 0.2387, 0.3408], ["Po", "4i", 0, 0, 0.1643], ["Se", "2c", 0.5, 0.5, 0]], "relaxed_in": "r²SCAN+rVV10", "starting_structure": "a guess, made by putting other elements into another crystal's structure, with its cell estimated from like compounds, by learned potentials and a fit to DFT's volumes"}, "ground_state": {"method": "r²SCAN+rVV10", "program": "dft", "energy_above_hull_meV_per_atom": 30, "magnetic_order": "none"}, "notes_on_the_results": {"notes": ["Without the coupling, neither edge is a threefold level that lies clear of the other bands, so no split-off energy is given."]}, "run_times": {"this_property": ["r²SCAN single point, 2 runs (9 atoms): 22 s (24 k-points) and 39 s (72 k-points) on 4 vCPUs (Intel Xeon).", "r²SCAN single point with band energies, 2 runs (9 atoms, 24 k-points): 22 s (bands at 20 k-points) and 62 s (bands at 46 k-points) on 4 vCPUs (Intel Xeon).", "r²SCAN+SOC single point with band energies (9 atoms, 24 k-points, with a search for the band edges over many further k-points): 5.1 min on 16 vCPUs (Intel Xeon).", "Together these used 91 vCPU-minutes."]}}